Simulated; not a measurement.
{"formula": "Cs2CdI3Cl", "space_group": "Immm", "property": "band gap", "method": {"name": "HSE06, without phonons or spin–orbit coupling, but for the values that name the coupling", "program": "dft", "known_error": "In our tests on 31 oxides and halides of Zn, Cd, Ga, In, Ge, Sn or Sb, HSE06's gap was nearly always narrower than the measured one, by 0.55 eV on average."}, "notes": ["The change that spin–orbit coupling makes to the gap is from HSE06 made self-consistent with it.", "Coordinates of k are in the reciprocal axes of the conventional cell."], "values": {"band_gap_eV": 2.83, "gap_type": "indirect", "valence_top_at": "zone-boundary point k = (0.5, 0.5, 0)", "conduction_bottom_at": "Γ", "least_direct_gap_eV": 3.1, "least_direct_gap_at": "Γ", "band_gap_with_spin_orbit_eV": 2.65, "least_direct_gap_with_spin_orbit_eV": 2.79}, "structure": {"cell": {"a": 5.37, "b": 5.866, "c": 18.827}, "sites": [["Cs", "4i", 0, 0, 0.3607], ["Cd", "2a", 0, 0, 0], ["I", "2d", 0.5, 0, 0.5], ["I", "4i", 0, 0, 0.158], ["Cl", "2b", 0, 0.5, 0.5]], "relaxed_in": "r²SCAN+rVV10", "starting_structure": "a calculated one from the Alexandria database"}, "ground_state": {"method": "r²SCAN+rVV10", "program": "dft", "energy_above_hull_meV_per_atom": 30, "band_gap_eV": 2.36, "band_gap_with_spin_orbit_eV": 2.18, "magnetic_order": "none"}, "run_times": {"this_property": ["HSE06 single point with band energies, 2 runs (7 atoms): 17 s (15 k-points, bands at 1 k-point) and 27 s (40 k-points, bands at 5 k-points) on 16 vCPUs (Intel Xeon).", "HSE06+SOC single point with band energies (7 atoms, 15 k-points, bands at 1 k-point): 69 s on 16 vCPUs (Intel Xeon).", "Together these used 30 vCPU-minutes."]}}